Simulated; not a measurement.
{"formula": "Ba3Pd4In2", "space_group": "C2/m", "property": "plasma frequency and Fermi velocity", "method": {"name": "r²SCAN", "program": "The DFT code and BoltzTraP2 26.3.1", "known_error": "In our tests on 28 metals, its plasma frequencies missed the measured ones by 13% in the median and were mostly too high, most of all in the magnets Fe and FeSn, at 1.7 and 2.6 times the measured."}, "notes": ["BoltzTraP2 interpolated the bands from 1842 irreducible k-points. The sums over the Fermi surface are at 300 K, without spin–orbit coupling. The plasma frequency is Drude's, unscreened. All electrons are taken to have one mean free path λ, which isn't calculated. Correlations that make electrons heavier are left out."], "values": {"plasma_frequency_eV": 2.84, "rms_fermi_velocity_1e5_m_per_s": 4.42, "resistivity_times_mean_free_path_1e-16_ohm_m2": 29.0, "lowest_plasma_frequency_eV": 2.12, "highest_plasma_frequency_eV": 3.21, "resistivity_times_mean_free_path_along_best_axis_1e-16_ohm_m2": 24.0, "resistivity_times_mean_free_path_along_worst_axis_1e-16_ohm_m2": 47.7}, "structure": {"cell": {"a": 12.432, "b": 4.584, "c": 9.231, "beta": 111.43}, "sites": [["Ba", "2a", 0, 0, 0], ["Ba", "4i", 0.3737, 0, 0.2932], ["Pd", "4i", 0.0936, 0, 0.4343], ["Pd", "4i", 0.2814, 0, 0.926], ["In", "4i", 0.325, 0, 0.6549]], "relaxed_in": "r²SCAN", "starting_structure": "a calculated one from the Alexandria database"}, "ground_state": {"method": "r²SCAN", "program": "dft", "energy_above_hull_meV_per_atom": 51, "magnetic_order": "none"}, "notes_on_the_results": {"notes": ["The plasma frequency is 3.21 eV along b, 3.08 at 14° from [10−1] and 2.12 at 4° from [101], with a root mean square of 2.84. On their own k-mesh, these sums have 0.43 states per eV and atom at the Fermi level.", "The resistivity times λ is 24.0 × 10⁻¹⁶ Ω m² along b, 24.5 at 12° from [10−1] and 47.7 at 6° from [101], with a harmonic mean of 29.0.", "The remaining notes are on the crystal's structure and ground state.", "Another structure of this formula, one from Alexandria in space group C2/m too but with its atoms arranged differently, lies 39 meV per atom below the crystal."]}, "run_times": {"this_property": ["r²SCAN single point with band energies, 8 runs (9 atoms, 240 k-points): from 10 s (bands at 86 k-points) to 46 s (bands at 921 k-points) on 16 vCPUs, summing to 3.1 min.", "BoltzTraP2, band interpolation and Boltzmann transport, 4 runs (9 atoms, 5 bands): from 2 s (86 irreducible k-points) to 13 s (1,842 irreducible k-points) on 4 vCPUs (Intel Xeon), summing to 22 s.", "Together these used 52 vCPU-minutes."]}}